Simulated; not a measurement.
{"formula": "ScWN3", "space_group": "R3c", "property": "doping limits", "method": {"name": "r²SCAN supercells of the charged native defects, at one k-point, corrected for their size, and set against HSE06's band edges", "program": "VASP 6.6.1, with our DFT code for the band edges and the permittivity, and pydefect 0.10.1 for the correction", "known_error": "Where two crystals' limits differed by 0.75 eV or more, the one with the lower value had reached the higher measured carrier density in 26 of 26 p-type pairs, mostly against three oxides, and 36 of 47 n-type ones, and in wide gaps the limits can be too hopeful by 0.7 eV or more."}, "notes": ["The limits are from vacancies of Sc, W and N; interstitial Sc, W and N; the antisites N on Sc, N on W, Sc on N, W on N, W on Sc and Sc on W. Net charges are in brackets, with any spin. With its electrons paired, each is taken at its usual charges, or, if it has none, at growing charges of both signs, up to one that is too great for it, and beyond 4 only as far as its ions' full charges lead. Unpaired electrons are tried where one of those states has a level for them. A listed state needn't be the defect's stable one anywhere in the gap, and at a high charge may include carriers that the host traps beside it. The supercell has 80 atoms, and its images lie 10.6 Å apart. There, at one mean-value k-point, away from Γ, VASP relaxed 87 defect structures with PBEsol, and then, with r²SCAN, each defect's best at each charge that it held. A relaxation stops, often at its first step in the second functional, once it is predicted to gain under 4 meV more in the first or 8 meV in the second, and that gain is counted. One that runs out of steps may have up to 50 meV left. The size correction (after Kumagai and Oba) uses a static permittivity of 23 to 90 by axis.", "A limit is the Fermi level at which the first of these native defects costs nothing, and says nothing of whether a dopant dissolves or is shallow.", "The remaining notes are on the crystal's structure and ground state.", "The gap in r²SCAN is typically 20 to 30% too narrow, by our tests.", "With spin–orbit coupling a gap in r²SCAN is usually too narrow, so it needn't be nearer the real one than the gap without."], "structure": {"cell": {"a": 5.318, "c": 14.16}, "sites": [["Sc", "6a", 0, 0, 0], ["W", "6a", 0, 0, 0.2207], ["N", "18b", 0.0545, 0.3402, 0.2782]], "relaxed_in": "r²SCAN", "starting_structure": "a calculated one from the Alexandria database"}, "values": {"host_band_gap_eV": 2.44, "p_type_limit_above_valence_band_eV": 1.59, "n_type_limit_below_conduction_band_eV": 0.18, "growth_for_these_limits": "the only one that competing phases leave"}, "ground_state": {"method": "r²SCAN", "program": "our DFT code", "energy_above_hull_meV_per_atom": 49, "magnetic_order": "none"}, "notes_on_the_results": {"notes": ["Aligned by the mean electrostatic potential, HSE06's valence-band top lies 0.42 eV below r²SCAN's, and its conduction-band bottom 0.27 eV above r²SCAN's, whose gap is 1.75 eV with the supercell's settings. These values leave out spin–orbit coupling, which narrows the ground state's gap by 0.11 eV. HSE06 can make a gap this wide too narrow, and both limits too hopeful. In our tests the limits were up to 0.7 eV too hopeful in main-group oxides and nitrides, and the gaps fell shortest in salts, while those of titanates and a tantalate were about right. The chemical potentials are bounded by the crystal's competing phases, calculated in our DFT code with r²SCAN at 0 K, and by N₂ at 1000 K and 1 bar, with free energies from CODATA and the NIST-JANAF tables. Any lower form of its own formula is ignored. These energies put the crystal 48 meV per atom above its competing phases of other formulas, so it is taken as level with them, which narrows the chemical potentials' range or fixes them.", "p-type limit: 1.59 eV, counted from the valence-band top into the gap. With the Fermi level there, W on Sc (3+) costs nothing. This is with chemical potentials, counted from the elements at 0 K, of −4.36 eV for Sc, −1.40 eV for W and 0.00 eV for N, in equilibrium with solid ScN from the Materials Project and solid W₂N₃ from the Materials Project. By these energies the crystal can't form from N₂ at 1000 K and 1 bar (−1.03 eV for N).", "In that growth, with the Fermi level at the valence-band top, the formation energies, in the order in which the donors would pin it, are −4.78 eV for W on Sc (3+), −8.60 eV for interstitial W (6+), −6.88 eV for interstitial W (5+, spin 1/2), −3.86 eV for the N vacancy (3+), −9.88 eV for W on N (8+, spin 1/2), −8.57 eV for W on N (7+), −6.42 eV for W on N (6+, spin 1/2), −4.90 eV for W on N (5+), −5.82 eV for Sc on N (6+), −3.35 eV for interstitial N (4+, spin 1/2), −2.46 eV for interstitial Sc (3+), −3.25 eV for Sc on N (5+, spin 1/2), −1.93 eV for interstitial N (3+), −1.15 eV for Sc on N (4+), −0.14 eV for interstitial N (2+, spin 1/2), −0.04 eV for interstitial Sc (2+, spin 1/2), 0.60 eV for N on Sc (3+, spin 1/2), 0.83 eV for Sc on N (3+, spin 1/2), 1.14 eV for N on Sc (4+), 1.33 eV for N on W (3+), 1.45 eV for N on Sc (2+), 0.79 eV for the N vacancy (+), 2.41 eV for N on W (2+, spin 1/2), 1.22 eV for interstitial N (+), 2.77 eV for Sc on N (2+) and 3.24 eV for N on W (+). Where a defect costs more at a greater charge, by these energies it never takes that charge with the Fermi level in the gap. W on Sc (3+) has 6 N at 1.85 to 2.35 Å, where Sc had 6 N at 2.19 to 2.27 Å.", "n-type limit: 0.18 eV, counted from the conduction-band bottom into the gap. With the Fermi level there, Sc on W (3−) costs nothing. By HSE06's edges that is too near the edge to tell whether n-type doping is hindered. This is in the same growth.", "In that growth, with the Fermi level at the conduction-band bottom, the formation energies, in the order in which the acceptors would pin it, are −0.53 eV for Sc on W (3−), 0.62 eV for the W vacancy (6−), 0.39 eV for the Sc vacancy (3−), 2.04 eV for the W vacancy (5−, spin 1/2), 3.28 eV for N on Sc (4−), 3.09 eV for interstitial N (3−), 3.14 eV for N on W (3−), 3.58 eV for N on Sc (3−, spin 1/2), 4.53 eV for N on W (2−, spin 1/2), 2.29 eV for interstitial N (−), 4.69 eV for N on Sc (2−), 3.86 eV for N on W (−) and 4.67 eV for N on Sc (−, spin 1/2). Where a defect costs more at a greater charge, by these energies it never takes that charge with the Fermi level in the gap. Sc on W (3−) has 6 N at 2.09 to 2.29 Å, where W had 6 N at 1.87 to 2.24 Å.", "N on W (4+) is left out, since it doesn't hold that charge here, and takes electrons from the valence band or from distant atoms. The N vacancy (2+), W on N (+), W on N (3+), the N vacancy (3−), the N vacancy (−), the N vacancy (2−), interstitial N (2−), N on Sc (6−), N on Sc (5−), N on W (5−), N on W (4−), Sc on N (2−), Sc on N (−) and W on N (−) are left out, since each doesn't hold that charge here, and gives electrons to the conduction band or to distant atoms. Whether a defect holds a charge was tested only in PBEsol or r²SCAN, so a state that is left out might be held with the Fermi level between r²SCAN's band edge and HSE06's. The n-type limit lies beyond r²SCAN's own band edge, so such a state could pin the Fermi level sooner. A hole or an electron in a wide orbital that is made of a band's own states is taken to move with that band's edge from r²SCAN to HSE06. The formation energies above include that change, which is 0.54 eV for the N vacancy (+), 0.27 eV for interstitial Sc (2+, spin 1/2), 0.84 eV for N on Sc (4+), 0.54 eV for Sc on N (2+), 0.54 eV for Sc on N (4+), 0.54 eV for Sc on N (3+, spin 1/2), 0.27 eV for Sc on N (5+, spin 1/2), 0.27 eV for W on N (6+, spin 1/2), 0.27 eV for W on N (8+, spin 1/2), 0.54 eV for N on Sc (2−), 0.54 eV for N on Sc (4−), 0.27 eV for N on Sc (−, spin 1/2) and 0.54 eV for N on Sc (3−, spin 1/2)."]}, "run_times": {"this_property": ["Our DFT code, r²SCAN single point (10 atoms, 108 k-points): 9 s on 4 vCPUs (AMD EPYC).", "Our DFT code, HSE06 single point with band energies (10 atoms, 108 k-points, bands at 4 k-points): 41 s on 16 vCPUs (AMD EPYC).", "Our DFT code, r²SCAN single point with band energies (10 atoms, 196 k-points, bands at 4 k-points): 10 s on 4 vCPUs (AMD EPYC).", "Our DFT code, r²SCAN DFPT Γ-point phonons, permittivity and Born charges with their ground state (10 atoms, 5×5×5 k-mesh, further k-points of its own for the field's response): 23 s on 16 vCPUs (AMD EPYC).", "pydefect, finite-size charge corrections, 127 runs: 2 to 5 s each on 4 vCPUs, summing to 6.0 min.", "Its runs, timed or not, include those on the perfect crystal, and any on an element, but not those behind its hull of competing phases."]}}